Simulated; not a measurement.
{"film": "RuAl", "face": "RuAl(110)", "precursor": "Ru(acac)2(CO)2", "co_reactants": ["Al(CH3)2Cl", "H2"], "abbreviations": {"Hacac": "acetylacetone (enol), C5H8O2", "acac": "acetylacetonate, C5H7O2"}, "about": "A calculated cycle of thermal atomic layer deposition (ALD), in growth on one face of the film itself, so it says nothing of nucleation on another material. Its values are calculated, and use a measurement only where they say so. The precursor and the process may never have been tried, and volatility wasn't calculated. * marks an adsorbed species, (g) a gas and (s) a solid. Formulas show which atoms are joined, and no multiple bonds.", "caveat": "In rev-vdW-DF2's tests of this slab with Cl, CO and an adatom, a finer k-mesh than the energies' moved an energy of adsorption by up to 0.007 eV (0.4%), a wider cell (where the site was the same) by 0.01 eV (0.6%), and more held layers by 0.05 eV (2.7%), where the percentages are of those energies' mean size. The clean slab has no moment in rev-vdW-DF2, but r²SCAN+rVV10 has a magnetic state that is 1 meV an atom lower, which isn't used.", "series": ["Thermal ALD on RuAl(110) with Al(CH3)2Cl and then H2, in which the metal's precursor changes", "Thermal ALD on RuAl(110) from Ru(acac)2(CO)2, in which the co-reactant changes", "Thermal ALD from Ru(acac)2(CO)2 and Al(CH3)2Cl and then H2, in which the film or its face changes"], "conditions": "Ru(acac)2(CO)2 at 10 Pa for 2 s, then Al(CH3)2Cl at 100 Pa for 10 s, then H2 at 100 Pa for 10 s, each followed by 5 s in vacuum. Single Al(CH3)2Cl units are in equilibrium with larger molecules, which are taken to land as such units with no barrier.", "method": {"slab": "The slab was cut from the crystal at rev-vdW-DF2's lattice (a = 2.993 Å), and is 6.3 Å thick, with its lowest 50% of atoms held and Al and Ru outermost. In rev-vdW-DF2 its surface energy is 42% above that of the lowest face that was tried, (100), at chemical potentials midway between those of the film's equilibria with its two neighbouring solids.", "dft": "Plane-wave PAW DFT in our DFT code. Each adsorbed fragment and each step was calculated alone on a slab about 11 to 14 Å wide. Learned potentials proposed poses and paths, and rev-vdW-DF2 gave the structures and the adsorbates' harmonic vibrations. r²SCAN+rVV10, optB88-vdW and RPBE are single points on those. optB88-vdW is close kin to rev-vdW-DF2, so their agreement shows little. RPBE has no dispersion, and can leave a molecule unbound on those structures, which acts as a false barrier to its landing, so its kinetics means little for bulky precursors. r²SCAN+rVV10 would make this slab a magnet, so for states with a moment it ran without spin, and rev-vdW-DF2's change with spin was added. ", "network": "The steps were listed by rule: the loss of each ligand, the scissions of small fragments, chosen transfers of H and of ligands, and the ways to volatile products. A step outside that list may be faster. A metal complex or silane that any of our cycles doses is taken only in the pose in which it lands, even where a step makes it on the face. Some have a form that is lower by 0.2 to about 2 eV, so such a step can be far too slow. A larger ligand breaks down only by the one or two routes that a rough search with the learned potential PET-MAD found easiest, and takes H in one order. That choice matters: for one Ru precursor, adding other cycles' carbon fragments cut the growth 7 to 600 times, and the precursor's own deposition thousands of times. The co-reactant by itself runs on all this cycle's steps, which depend on the precursor's ligands, so its own deposit, and whether growth counts as self-limited, can differ greatly between cycles on one face.", "rates": "Harmonic transition-state theory, on the adsorbates' own modes less a saddle's lowest, with those under 50 cm⁻¹ raised to that, and ideal gases with their full entropy. There's no tunnelling, and equivalent paths count once. Diffusion and a molecule's landing in its adsorbed state are assumed to have no barrier. An atom joins or leaves a solid, with no barrier, as a bare adatom. On a flat face a lone one usually lies well above the solid, so the last ligand may leave more easily at a real step or island. A metal atom can also do so with one of the face's O, as at a kink, and in a further run with one halogen. Either can give etching, which may or may not be real. Where DFT's layers of a compound film's own elements, or of Al or Zn, gather into islands, atoms also pass straight between those and the solids, which can speed etching as well as growth, though a step's values are a lone adatom's. Other atoms first have to leave theirs.", "simulation": "Our own mean-field rate equations, with 15 sites a nm² and nothing fitted to measurements, ran from the clean face for up to 100 cycles. Residues can go on building up for thousands, so even a growth that isn't marked as still changing may later fall, or stop. By-products never return, one with a metal, Si or B but no C or H leaves no faster than its vapour pressure in that functional allows (where it isn't also a reactant, and the calculated solids and 100 Pa of O2 can make it up; RPBE's is often many powers of ten above the others', and can give false etching), and the face keeps its structure. In a cycle, residues stay on top and block the face, and a solid that their chemical potentials favour is only noted. The precursor was also run by itself, on the steps that all its cycles on this face share, and once more with its metal's carbides, nitrides, oxides and phosphides free to grow and one atomic layer of the film within reach. Any carbon of its own can also become graphite, with no barrier, in a third such run, and in no other. In those three its own O, and its N except on a nitride, are crowded as its other fragments are. No other solid has a surface of its own, so the model can miss the growth of an oxide that ends a real window. The cycles ended sooner only where they repeated exactly, or were very slow to integrate. Any others are marked as still changing if their deposit varied by over 5% plus 0.005 atoms a nm² in the last 30, unless they swing. A swing's mean can depend on the time steps. The metal and each calculated compound of the film's two elements can grow, with no barrier to nucleation or to mixing, though a bare metal atom reaches a compound only through its pure solid, and one atomic layer of the earlier film can react in each cycle, or in the whole of a reactant's run by itself. Many windows rest on that depth. Bare foreign adatoms that are under 1e-20 a site name no solid, unless the face also holds islands of them, or bare carbon chains. A gas whose solids weren't calculated is assumed to have another halide's vapour pressure: RuCl3 takes RuI3's. In rev-vdW-DF2 at 300 °C, 37 pairs of one metal's like chlorides, bromides and iodides, of which at least one was under 100 Pa, differed by a mean 0.8 powers of ten (6% of the free energy of vaporisation), and Mo's and Rh's fluorides by up to 4.", "crowding": "A fragment's binding weakens as in DFT's layers of it, or of one with the same two or more atoms other than H, and steeply beyond the densest, which a small cell can make too sharp for a large ligand. Any other, and NH3, is raised by the layer's spreading pressure times its van der Waals footprint, and if it's volatile by at most its binding. Any attraction in DFT's layers is left out, unless single atoms gather into islands. A gas with a calculated vapour pressure counts as volatile above 1e-4 Pa, a sharp switch that can itself start or stop the growth. Only this cycle's own layers lend their curves, so another cycle on this face may crowd the same fragment differently. A molecule that may lie on top of the layer takes almost no room, so one that evaporates slowly can pile up past a layer. A metal complex's saddle is raised as its reactants are, and any other by the mean of its two sides. There are no hydrogen bonds between unlike species, so NH3 and H2O are hindered too much. In 5678 of our rev-vdW-DF2 calculations of a fragment or a saddle in a layer of another, made after this rule was chosen, the mean rise was 0.52 eV, and 0.80 eV by this rule, whose mean error was 0.50 eV (77% of the rises' mean size). 40% of those layers were of O, CO, Cl or F, and 75% on pure metals. A full layer can jam, since a step's products need their whole size in it, which can give a false lack of growth. Growth can be very sensitive to those sizes: making one residue 7% smaller cut one cycle's a hundredfold, and giving fragments that differ only in H their own sizes, in place of one, moved some onsets by over 200 K, in several functionals alike. The model also assumes that H crowds only H, that bare metal atoms crowd only each other, that a co-reactant's own O, N, halogen, Si, B, Al or Zn species crowd only each other (but for O beside a halide or oxide precursor), and that all the rest crowd each other. In DFT's layers those groups do crowd each other. The assumption stands in for a real layer's defects and for reactions on top of it, so the groups' amounts can add up to more than a real face holds. One further run has a single group. Where a layer was calculated in two cells, and its lone fragment binds more strongly in the wider one than in the narrower, that gain is left out, as is any smaller repulsion."}, "checks_against_measurements": ["This model missed our pass mark against published processes (70% of each outcome right, and temperatures within 50 K, better than guessing their median and 75% in order). So did an earlier version, whose cases guided its changes. It ran at its own doses, on flat faces, and is fitted to no case, but wasn't built blind to any. Growth counted, self-limited or not, at any temperature that the paper tried, unless one foreign solid stayed favoured. The figures are rev-vdW-DF2's. Its new cases are too few for a pass. Of 6 processes that grew the metal, it grew it in 3, but all of those are just old cases with one more dose. In 6 that grew an oxide or a nitride, it grew no metal, but nothing else either. For 7 precursors, its temperatures of decomposition were a mean 219 K from the published ones (42% of the absolute temperature; +162 K with its sign), or 120 K (23%; +40 K) if their carbon can become graphite, against 85 K for guessing their median. Many of the published ones are only upper bounds, and one is disputed. On the old cases, which are no test of the changes, it grew the metal in 19 of the 24 that did (RPBE in 4, and rev-vdW-DF2 in 2 if every adsorbate crowds every other), and wrongly in 3 of the 11 that didn't. It was off by 78 K (16%; +58 K) in 18 lowest reported temperatures of growth, against 47 K for guessing, and by 267 K (50%; +255 K) in 8 of decomposition, or 126 K (24%; +37 K) with graphite, against 86 K. Temperatures outside 50 to 650 °C count as those ends, and without graphite 9 of the 15 precursors didn't decompose below 650 °C. Most of the processes that grew the metal burn the ligands of Ru, Rh or Ir, and none confirms the model's growth from a chloride, or of a silicide or an aluminide.", "The model also missed our pass mark on published processes for Co, Cu, Ni, Pt, W and four nitrides, with no silicide or aluminide among them. They were listed beforehand, but the model was then changed after runs on closely related cycles, and a few weren't calculated. In rev-vdW-DF2 it grew the metal in 13 of 15 that did (7 if every adsorbate crowds every other, and 4 in RPBE), though two of those were only a Cu precursor's own decomposition. The count stayed at 13 until more of nitrogen's steps were added, which made it 14, but that came after these results had been seen, so the gain is no test. It grew the metal in just 2 of 12 more that had been set aside as poorer tests. It grew a conducting nitride in 2 of 10 that did, and only from 450 °C. Of 28 that gave an oxide, another nitride or nothing, it wrongly grew the conductor in 11 (4 with that crowding), and nothing in 14. With O₂ or O₃ as the only co-reactant, all 12 processes of Co, Cu, Ni and W really gave oxides, but it gave the metal in 7. It was off by a mean 122 K (23% of the absolute temperature; +89 K with its sign) in 11 lowest reported temperatures of growth, most of all on the nitrides, against 79 K for guessing their median. In 11 temperatures of decomposition, many only bounds and none on Cu or Ni, it was off by 264 K (51%; +264 K), or 135 K (26%; +84 K) with graphite, against 66 K. Those figures count as 650 °C the 2 that didn't grow below that, and the 7 that didn't decompose (1 with graphite).", "Against the tabulated enthalpies of 26 whole reactions of 12 precursors (halides, carbonyls and RuO₄), for each molecule of precursor, the mean absolute error was 1.57 eV (47% of the mean size) in rev-vdW-DF2, 1.59 (47%) in r²SCAN+rVV10, 1.94 (57%) in optB88-vdW and 1.76 (52%) in RPBE. Every one was too far uphill in every method, so the methods' spread doesn't show this error. VASP repeated three of them in all but RPBE, and was a further 0.05 to 0.36 eV uphill (2% to 13% of the error). In rev-vdW-DF2, 93 differences between them of over 0.3 eV (5.1 on average) were 15% off, and 95% had the right sign. So rev-vdW-DF2 missed our pass mark (0.5 eV and 15%). For 3 that burn two precursors' ligands, the mean absolute error was 5.53 eV (8.9% of the mean size) in rev-vdW-DF2, 4.46 (7.1%) in r²SCAN+rVV10, 5.67 (9.1%) in optB88-vdW and 4.88 (7.8%) in RPBE. So rev-vdW-DF2 missed our pass mark (the same).", "Against 15 barriers of small molecules on Ru, Rh, Ir and NiAl, derived from measurements (three are those of functionals that match molecular beams, one of them RPBE), the mean absolute error was 0.41 eV (46% of the mean size) in rev-vdW-DF2, 0.50 (55%) in r²SCAN+rVV10, 0.35 (39%) in optB88-vdW and 0.16 (18%) in RPBE. On average rev-vdW-DF2 put the 7 from the gas 0.56 eV (77%) too low, the 5 splittings on the surface 0.29 eV (31%) too low and the 3 recombinations 0.28 eV (22%) too high. In rev-vdW-DF2, 29 differences between them of over 0.2 eV (0.87 on average) were 58% off, and 86% had the right sign. So rev-vdW-DF2 missed our pass mark (0.2 eV and 25%, with differences under 50% off and 85% right in sign). RPBE met it. Trends between faces are barely tested. No measured case had a halogen, a precursor or a large ligand, or was on Mo or a silicide.", "Against 9 binding energies of H, O and small molecules on Ru, Rh and Ir, derived from measurements, the mean absolute error was 0.33 eV (29% of the mean size) in rev-vdW-DF2, 0.49 (43%) in r²SCAN+rVV10, 0.33 (29%) in optB88-vdW and 0.29 (25%) in RPBE. In rev-vdW-DF2, all of them were too strong. RPBE's error is mostly that of NH₃ and two alkanes, which it binds too weakly or not at all. In rev-vdW-DF2, 7 differences between them of over 0.2 eV (0.61 on average) were 25% off, and 100% had the right sign. So rev-vdW-DF2 missed our pass mark (0.2 eV and 25%, with differences under 50% off and 85% right in sign). Trends between faces are barely tested. No measured case had a halogen, a precursor or a large ligand, or was on Mo or a compound."], "this_network": {"fragments": 133, "steps": {"with a saddle": 175, "with no saddle on their lowest proposed path": 5, "with an estimated top": 4, "dropped, since a fragment of theirs falls apart by itself": 2}, "layers": 16}, "how_steps_are_given": "Each functional's list is the reaction energy and the barrier (electronic, in eV), and log10 of the rate constant per second at 200, 300 and 400 °C. All are for the bare face, and count from reactants that lie apart, so crowding changes them. A rate is the constant times each reactant's coverage, and a landing's is for one site at its dose's pressure. The bonds and the prefactor are rev-vdW-DF2's, and the prefactor goes with the electronic barrier at 300 °C. The lists of fastest steps rank only scissions, chosen transfers and desorption, and not additions or most other reverse steps, which may be faster.", "cycle": {"simulation": "rev-vdW-DF2's at 350 °C", "outcome": "self-limited growth, off the film's composition, with solid C favoured", "its last cycle's balance for each Ru atom, to two figures, without traces but with side reactions, which an endless supply of gas can make huge": "Ru(acac)2(CO)2(g) + 3.6 Al(CH3)2Cl(g) + 0.43 H2(g) → 0.0052 Ru4Al13(s) + 0.97 RuAl2(s) + 0.69 Al(CH3)Cl2(g) + 0.66 AlCl3(g) + 0.17 AlCl(g) + 0.39 CH3CHCH2(g) + 0.58 CHCCCH(g) + 0.98 C2H4(g) + 0.17 C2H2(g) + 5.9 CO(g) + 0.13 CH3(g) + 6.5 CH4(g)", "doubt": "For its gases to leave at 350 °C, the model's crowding has to weaken their binding: CHCCCH's by at least 1.7 eV. On a real face they may stay, or react in another way.", "route": "One closed route along that cycle's net flows, for one unit of RuAl2. Others run beside it, so its net reaction needn't be the balance. On balance this route takes up no H2.", "net": {"reaction": "Ru(acac)2(CO)2(g) + 3 Al(CH3)2Cl(g) → RuAl2(s) + AlCl3(g) + 8/7 CHCCCH(g) + 6 CO(g) + 52/7 CH4(g)", "electronic energy, and free energy at 200, 300 and 400 °C with each gas at 1 bar, in eV": {"rev-vdW-DF2": [6.73, -1.38, -2.9, -4.4], "r²SCAN+rVV10": [7.28, -0.83, -2.35, -3.85], "optB88-vdW": [6.79, -1.31, -2.84, -4.34], "RPBE": [4.45, -3.66, -5.18, -6.68]}, "agreement": "The functionals agree on the sign at 300 °C, where they differ by up to 2.83 eV, or 85% of its mean size.", "by_other_methods": {"about": "Enthalpy at 298 K, partly from measurement. The gases and the solid's free atoms are in each method, in Gaussians, with rev-vdW-DF2's vibrations. The atoms condense by their elements' measured enthalpies of sublimation (CRC Handbook, 2000), and a compound forms from its elements in rev-vdW-DF2. It has no spin–orbit coupling, whose lowering of a heavy atom would put deposition further downhill. No rate or simulation uses it. Against the tabulated enthalpies of 12 reductions of gaseous halides and oxides by H₂, the mean absolute error was 0.46 eV (20% of the mean size) in ωB97M-V, 0.55 (23%) in ωB97M(2) and 0.35 (15%) in CCSD(T). So ωB97M-V missed our pass mark (0.5 eV and 15%). On the 26 reactions by which the slabs' methods were checked, the mean absolute error was 0.72 eV (21% of the mean size) in ωB97M-V, 0.85 (25%) in ωB97M(2) and 0.32 (9.4%) in CCSD(T). On the 3 that burn ligands, the mean absolute error was 1.68 eV (2.7% of the mean size) in ωB97M-V, 1.68 (2.7%) in ωB97M(2) and 0.32 (2.1%) in CCSD(T) (on the 1 that gave a value). No scored case had Rh or Ir.", "enthalpy_at_25_°C_eV": {"CCSD(T)": 3.64, "ωB97M-V": 4.16, "ωB97M(2)": 4.41}}}, "doses": [{"dose": "Ru(acac)2(CO)2", "sum": "Ru(acac)2(CO)2(g) + 2 Al* + 2 C* → RuAl2(s) + 2 CCCC* + 6 CO(g) + 7 H2(g)", "steps": [{"step": "Ru(acac)2(CO)2(g) → Ru(acac)2(CO)2*", "rev-vdW-DF2": [-3.11, 0.0, 3.6, 3.6, 3.6], "r²SCAN+rVV10": [-3.69, 0.0, 3.6, 3.6, 3.6], "optB88-vdW": [-3.01, 0.0, 3.6, 3.6, 3.6], "RPBE": [0.2, 0.2, -6.9, -6.7, -6.5]}, {"step": "Ru(acac)2(CO)2* → Ru(CH3C(O)CHC(CH2)O)(acac)(CO)2* + H*", "rev-vdW-DF2": [-1.2, 0.06, 13.0, 13.1, 13.1], "r²SCAN+rVV10": [-1.36, 0.06, 13.0, 13.1, 13.1], "optB88-vdW": [-1.04, 0.09, 12.7, 12.8, 12.9], "RPBE": [-0.33, 0.11, 12.5, 12.6, 12.7], "bonds_at_the_saddle": "C–H 1.45 Å", "log10_prefactor": 13.6}, {"step": "Ru(CH3C(O)CHC(CH2)O)(acac)(CO)2* → Ru(acac)(CO)2* + CH3C(O)CHC(CH2)O*", "rev-vdW-DF2": [-0.6, 0.62, 8.2, 9.3, 10.2], "r²SCAN+rVV10": [-0.4, 0.71, 7.1, 8.5, 9.4], "optB88-vdW": [-0.58, 0.51, 9.3, 10.3, 11.0], "RPBE": [-1.09, 0.0, 13.0, 13.1, 13.1], "bonds_at_the_saddle": "Ru–O 2.67 Å", "log10_prefactor": 14.7}, {"step": "Ru(acac)(CO)2* → Ru(acac)(CO)* + CO*", "rev-vdW-DF2": [-0.36, 0.54, 6.6, 7.5, 8.2], "r²SCAN+rVV10": [-0.49, 0.24, 9.7, 10.1, 10.4], "optB88-vdW": [-0.29, 0.59, 6.1, 7.1, 7.8], "RPBE": [-0.17, 0.91, 2.6, 4.3, 5.4], "bonds_at_the_saddle": "Ru–O 2.69 Å", "log10_prefactor": 12.3}, {"step": "Ru(acac)(CO)* → Ru(acac)* + CO*", "rev-vdW-DF2": [-0.03, 0.52, 7.8, 8.9, 9.6], "r²SCAN+rVV10": [0.06, 0.59, 7.1, 8.2, 9.1], "optB88-vdW": [-0.08, 0.5, 8.0, 9.0, 9.7], "RPBE": [-0.27, 0.4, 9.1, 9.9, 10.5], "bonds_at_the_saddle": "Ru–C 2.95 Å", "log10_prefactor": 13.4}, {"step": "Ru(acac)* → Ru(CH3C(O)CHC(CH2)O)* + H*", "rev-vdW-DF2": [-0.5, 0.27, 11.1, 11.3, 11.5], "r²SCAN+rVV10": [-0.69, 0.17, 12.1, 12.1, 12.2], "optB88-vdW": [-0.34, 0.36, 10.1, 10.5, 10.8], "RPBE": [-0.29, 0.46, 9.0, 9.6, 10.0], "bonds_at_the_saddle": "C–H 1.44 Å", "log10_prefactor": 13.6}, {"step": "Ru(CH3C(O)CHC(CH2)O)* → Ru* + CH3C(O)CHC(CH2)O*", "rev-vdW-DF2": [0.28, 0.7, 5.6, 6.9, 7.9], "r²SCAN+rVV10": [0.34, 0.7, 5.5, 6.9, 7.8], "optB88-vdW": [0.21, 0.61, 6.5, 7.7, 8.5], "RPBE": [0.36, 0.79, 4.6, 6.1, 7.2], "bonds_at_the_saddle": "Ru–O 2.33 Å", "log10_prefactor": 13.1}, {"step": "CH3C(O)CHC(CH2)O* → CH2C(O)CHC(CH2)O* + H*", "times": "2", "rev-vdW-DF2": [-0.16, 0.41, 9.8, 10.3, 10.7], "r²SCAN+rVV10": [-0.25, 0.29, 11.1, 11.4, 11.6], "optB88-vdW": [-0.07, 0.53, 8.6, 9.3, 9.8], "RPBE": [0.04, 0.47, 9.2, 9.8, 10.2], "bonds_at_the_saddle": "C–H 1.42 Å", "log10_prefactor": 13.9}, {"step": "CH2C(O)CHC(CH2)O* → CH2C(O)CHC(CH)O* + H*", "times": "2", "rev-vdW-DF2": [-0.18, 0.29, 11.3, 11.6, 11.8], "r²SCAN+rVV10": [-0.35, 0.21, 12.2, 12.4, 12.5], "optB88-vdW": [-0.13, 0.35, 10.6, 11.1, 11.4], "RPBE": [-0.26, 0.22, 12.1, 12.3, 12.4], "bonds_at_the_saddle": "C–H 1.61 Å", "log10_prefactor": 14.2}, {"step": "CH2C(O)CHC(CH)O* → CH2CCHC(CH)O* + O*", "times": "2", "rev-vdW-DF2": [-0.4, 0.85, 4.6, 6.1, 7.1], "r²SCAN+rVV10": [-0.44, 0.8, 5.2, 6.5, 7.5], "optB88-vdW": [-0.42, 0.88, 4.3, 5.8, 6.9], "RPBE": [-0.23, 0.94, 3.6, 5.2, 6.4], "bonds_at_the_saddle": "C–O 1.91 Å", "log10_prefactor": 13.5}, {"step": "CH2CCHC(CH)O* → CH2CCHCO* + CH*", "times": "2", "rev-vdW-DF2": [-0.32, 0.49, 8.3, 9.2, 9.8], "r²SCAN+rVV10": [-0.53, 0.4, 9.3, 10.0, 10.5], "optB88-vdW": [-0.2, 0.56, 7.6, 8.6, 9.3], "RPBE": [-0.36, 0.5, 8.3, 9.1, 9.8], "bonds_at_the_saddle": "C–C 1.99 Å", "log10_prefactor": 13.5}, {"step": "CH2CCHCO* → CHCCHCO* + H*", "times": "2", "rev-vdW-DF2": [-0.62, 0.08, 13.0, 13.0, 13.1], "r²SCAN+rVV10": [-0.71, 0.07, 13.0, 13.1, 13.1], "optB88-vdW": [-0.58, 0.12, 12.5, 12.6, 12.7], "RPBE": [-0.58, 0.1, 12.7, 12.8, 12.9], "bonds_at_the_saddle": "C–H 1.47 Å", "log10_prefactor": 13.7}, {"step": "CHCCHCO* → CHCCH* + CO*", "times": "2", "rev-vdW-DF2": [-0.19, 0.71, 6.3, 7.6, 8.5], "r²SCAN+rVV10": [-0.2, 0.75, 5.9, 7.3, 8.2], "optB88-vdW": [-0.2, 0.71, 6.3, 7.6, 8.5], "RPBE": [-0.5, 0.47, 8.9, 9.7, 10.3], "bonds_at_the_saddle": "C–C 1.81 Å", "log10_prefactor": 13.9}, {"step": "CHCCH* → CHCC* + H*", "times": "2", "rev-vdW-DF2": [-0.28, 0.6, 8.1, 9.0, 9.7], "r²SCAN+rVV10": [-0.42, 0.56, 8.5, 9.4, 10.0], "optB88-vdW": [-0.26, 0.63, 7.8, 8.8, 9.5], "RPBE": [-0.22, 0.66, 7.4, 8.5, 9.3], "bonds_at_the_saddle": "C–H 1.53 Å", "log10_prefactor": 14.3}, {"step": "CHCC* → CCC* + H*", "times": "2", "rev-vdW-DF2": [0.17, 0.91, 4.9, 6.4, 7.4], "r²SCAN+rVV10": [0.06, 0.89, 5.1, 6.6, 7.6], "optB88-vdW": [0.23, 0.98, 4.1, 5.7, 6.9], "RPBE": [0.24, 0.98, 4.1, 5.8, 6.9], "bonds_at_the_saddle": "C–H 1.55 Å", "log10_prefactor": 14.4}, {"step": "CH* → C* + H*", "times": "2", "rev-vdW-DF2": [-0.02, 0.95, 4.3, 5.9, 7.0], "r²SCAN+rVV10": [-0.11, 0.96, 4.2, 5.8, 6.9], "optB88-vdW": [0.02, 1.0, 3.8, 5.5, 6.6], "RPBE": [0.03, 1.01, 3.7, 5.4, 6.6], "bonds_at_the_saddle": "C–H 1.61 Å", "log10_prefactor": 14.3}, {"step": "CCC* + C* → CCCC*", "times": "2", "rev-vdW-DF2": [0.07, 1.35, -1.5, 1.0, 2.8], "r²SCAN+rVV10": [0.18, 1.47, -2.8, 0.0, 1.9], "optB88-vdW": [0.06, 1.36, -1.6, 0.9, 2.7], "RPBE": [0.12, 1.35, -1.5, 1.0, 2.8], "bonds_at_the_saddle": "C–C 1.96 Å", "log10_prefactor": 12.9}, {"step": "C* + O* → CO*", "times": "2", "rev-vdW-DF2": [0.01, 1.74, -5.5, -2.3, 0.0], "r²SCAN+rVV10": [0.24, 1.99, -8.2, -4.5, -1.9], "optB88-vdW": [-0.01, 1.74, -5.5, -2.3, 0.0], "RPBE": [-0.45, 1.68, -4.8, -1.7, 0.5], "bonds_at_the_saddle": "C–O 1.71 Å", "log10_prefactor": 13.0}, {"step": "CO* → CO(g)", "times": "6", "rev-vdW-DF2": [2.26, 2.26, -7.7, -3.7, -0.9], "r²SCAN+rVV10": [2.42, 2.42, -9.4, -5.1, -2.1], "optB88-vdW": [2.2, 2.2, -7.1, -3.2, -0.5], "RPBE": [1.9, 1.9, -3.9, -0.5, 1.8], "log10_prefactor": 16.2}, {"step": "2 H* → H2*, with no saddle by assumption", "times": "7", "note": "Many starts of H2* fell apart as they relaxed on the learned potential PET-MAD, so the simulation lets it split and rejoin with no saddle, beside any path that has one. DFT didn't test that.", "reaction_energy_eV": {"rev-vdW-DF2": 0.52, "r²SCAN+rVV10": 0.66, "optB88-vdW": 0.5, "RPBE": 0.49}}, {"step": "H2* → H2(g)", "times": "7", "rev-vdW-DF2": [0.78, 0.78, 6.4, 7.8, 8.7], "r²SCAN+rVV10": [0.94, 0.94, 4.7, 6.4, 7.5], "optB88-vdW": [0.69, 0.69, 7.4, 8.6, 9.4], "RPBE": [0.56, 0.56, 8.7, 9.7, 10.4], "log10_prefactor": 14.7}, {"step": "Ru* → Ru(s)", "reaction_energy_eV": {"rev-vdW-DF2": -1.53, "r²SCAN+rVV10": -1.58, "optB88-vdW": -1.46, "RPBE": -1.42}}, {"step": "1/2 Ru(s) + Al* → 1/2 RuAl2(s)", "times": "2", "reaction_energy_eV": {"rev-vdW-DF2": -0.15, "r²SCAN+rVV10": -0.28, "optB88-vdW": -0.12, "RPBE": -0.4}}]}, {"dose": "Al(CH3)2Cl", "sum": "3 Al(CH3)2Cl(g) + Al* + 0.3929 CCCC* → AlCl3(g) + 3 Al(CH3)* + 8/7 CHCCCH(g) + 47/14 H2(g)", "steps": [{"step": "Al(CH3)2Cl(g) → Al(CH3)2Cl*", "times": "3", "rev-vdW-DF2": [-1.94, 0.0, 4.7, 4.9, 4.8], "r²SCAN+rVV10": [-2.24, 0.0, 4.0, 4.8, 4.8], "optB88-vdW": [-1.89, 0.0, 4.5, 4.9, 4.8], "RPBE": [-0.85, 0.0, 4.9, 4.9, 4.8]}, {"step": "Al(CH3)2Cl* → Al(CH3)2* + Cl*", "times": "3", "note": "Its lowest proposed path had no saddle. Any further barrier is the height of a pose on that path over the lowest one.", "rev-vdW-DF2": [-0.09, 0.0, 13.0, 12.9, 12.8], "r²SCAN+rVV10": [-0.1, 0.0, 13.0, 13.1, 13.1], "optB88-vdW": [-0.02, 0.01, 12.5, 12.4, 12.4], "RPBE": [-0.02, 0.15, 11.0, 11.2, 11.4], "log10_prefactor": 12.9}, {"step": "Al(CH3)2* → Al(CH3)* + CH3*", "times": "3", "note": "Its lowest proposed path had no saddle. Any further barrier is the height of a pose on that path over the lowest one.", "rev-vdW-DF2": [-0.22, 0.0, 12.2, 12.2, 12.2], "r²SCAN+rVV10": [-0.26, 0.0, 12.2, 12.2, 12.2], "optB88-vdW": [-0.15, 0.0, 12.2, 12.2, 12.2], "RPBE": [-0.13, 0.0, 12.2, 12.2, 12.2], "log10_prefactor": 12.2}, {"step": "CH3* → CH2* + H*", "times": "3", "rev-vdW-DF2": [-0.27, 0.3, 10.8, 11.2, 11.5], "r²SCAN+rVV10": [-0.37, 0.31, 10.6, 11.1, 11.4], "optB88-vdW": [-0.24, 0.33, 10.4, 10.9, 11.2], "RPBE": [-0.24, 0.32, 10.6, 11.1, 11.4], "bonds_at_the_saddle": "C–H 1.59 Å", "log10_prefactor": 13.8}, {"step": "CH2* → CH* + H*", "times": "3", "rev-vdW-DF2": [-0.67, 0.2, 11.9, 12.1, 12.3], "r²SCAN+rVV10": [-0.82, 0.18, 12.1, 12.3, 12.4], "optB88-vdW": [-0.6, 0.26, 11.2, 11.5, 11.8], "RPBE": [-0.61, 0.24, 11.5, 11.7, 12.0], "bonds_at_the_saddle": "C–H 1.40 Å", "log10_prefactor": 13.9}, {"step": "Al* + Cl* → AlCl*", "rev-vdW-DF2": [-0.32, 0.32, 9.6, 10.2, 10.6], "r²SCAN+rVV10": [-0.36, 0.41, 8.7, 9.4, 10.0], "optB88-vdW": [-0.38, 0.27, 10.1, 10.6, 11.0], "RPBE": [-0.73, 0.2, 10.9, 11.2, 11.5], "bonds_at_the_saddle": "Al–Cl 2.44 Å", "log10_prefactor": 13.0}, {"step": "AlCl* + Cl* → AlCl2*", "rev-vdW-DF2": [0.18, 0.29, 9.5, 10.1, 10.5], "r²SCAN+rVV10": [0.18, 0.31, 9.4, 9.9, 10.3], "optB88-vdW": [0.12, 0.26, 9.9, 10.4, 10.7], "RPBE": [0.07, 0.24, 10.1, 10.6, 10.9], "bonds_at_the_saddle": "Al–Cl 2.61 Å", "log10_prefactor": 12.6}, {"step": "AlCl2* + Cl* → AlCl3*, with no saddle by assumption", "note": "Many starts of AlCl3* fell apart as they relaxed on the learned potential PET-MAD, so the simulation lets it split and rejoin with no saddle, beside any path that has one. DFT didn't test that.", "reaction_energy_eV": {"rev-vdW-DF2": 0.0, "r²SCAN+rVV10": -0.04, "optB88-vdW": -0.06, "RPBE": -0.02}}, {"step": "AlCl3* → AlCl3(g)", "rev-vdW-DF2": [2.3, 2.3, -7.3, -3.2, -0.4], "r²SCAN+rVV10": [2.6, 2.6, -10.5, -5.9, -2.7], "optB88-vdW": [2.28, 2.28, -7.1, -3.1, -0.3], "RPBE": [1.22, 1.22, 4.2, 6.3, 7.7], "log10_prefactor": 17.0}, {"step": "CH* → C* + H*", "times": "3", "values": "as above"}, {"step": "2 C* → C2*", "times": "3/4", "rev-vdW-DF2": [0.73, 1.85, -7.6, -4.2, -1.8], "r²SCAN+rVV10": [0.88, 2.01, -9.4, -5.6, -3.0], "optB88-vdW": [0.63, 1.83, -7.5, -4.1, -1.7], "RPBE": [0.8, 2.12, -10.5, -6.5, -3.8], "bonds_at_the_saddle": "C–C 1.94 Å", "log10_prefactor": 12.0}, {"step": "C2* + C* → CCC*", "times": "3/4", "rev-vdW-DF2": [0.3, 1.3, -0.9, 1.5, 3.2], "r²SCAN+rVV10": [0.37, 1.39, -1.9, 0.7, 2.5], "optB88-vdW": [0.32, 1.32, -1.2, 1.3, 3.0], "RPBE": [0.2, 1.22, -0.1, 2.1, 3.7], "bonds_at_the_saddle": "C–C 1.98 Å", "log10_prefactor": 12.9}, {"step": "CCC* + C* → CCCC*", "times": "3/4", "values": "as above"}, {"step": "CCCC* + H* → CHCCC*", "times": "8/7", "rev-vdW-DF2": [0.07, 0.71, 5.9, 7.2, 8.1], "r²SCAN+rVV10": [0.16, 0.81, 4.8, 6.3, 7.4], "optB88-vdW": [0.04, 0.72, 5.8, 7.1, 8.0], "RPBE": [0.01, 0.7, 6.0, 7.3, 8.2], "bonds_at_the_saddle": "C–H 1.56 Å", "log10_prefactor": 13.4}, {"step": "CHCCC* + H* → CHCCCH*", "times": "8/7", "rev-vdW-DF2": [-0.15, 0.72, 5.5, 6.9, 7.8], "r²SCAN+rVV10": [0.03, 0.88, 3.7, 5.4, 6.6], "optB88-vdW": [-0.19, 0.75, 5.2, 6.6, 7.6], "RPBE": [-0.26, 0.66, 6.1, 7.3, 8.2], "bonds_at_the_saddle": "C–H 1.52 Å", "log10_prefactor": 13.2}, {"step": "CHCCCH* → CHCCCH(g)", "times": "8/7", "rev-vdW-DF2": [4.14, 4.14, -25.5, -17.8, -12.5], "r²SCAN+rVV10": [4.59, 4.59, -30.3, -21.8, -15.8], "optB88-vdW": [3.83, 3.83, -22.2, -15.1, -10.1], "RPBE": [2.97, 2.97, -13.1, -7.6, -3.7], "log10_prefactor": 18.6}, {"step": "2 H* → H2*, with no saddle by assumption", "times": "47/14", "values": "as above"}, {"step": "H2* → H2(g)", "times": "47/14", "values": "as above"}]}, {"dose": "H2", "sum": "3 Al(CH3)* + 1.607 CCCC* + 145/14 H2(g) → 3 Al* + 52/7 CH4(g) + 2 C*", "steps": [{"step": "CCCC* → CCC* + C*", "times": "1.607", "rev-vdW-DF2": [-0.07, 1.28, 0.2, 2.5, 4.1], "r²SCAN+rVV10": [-0.18, 1.29, 0.1, 2.4, 4.1], "optB88-vdW": [-0.06, 1.31, -0.1, 2.2, 3.9], "RPBE": [-0.12, 1.23, 0.7, 2.9, 4.5], "bonds_at_the_saddle": "C–C 1.96 Å", "log10_prefactor": 13.7}, {"step": "CCC* → C2* + C*", "times": "1.607", "rev-vdW-DF2": [-0.3, 1.0, 2.8, 4.6, 5.9], "r²SCAN+rVV10": [-0.37, 1.02, 2.6, 4.4, 5.7], "optB88-vdW": [-0.32, 1.0, 2.7, 4.6, 5.9], "RPBE": [-0.2, 1.02, 2.6, 4.4, 5.7], "bonds_at_the_saddle": "C–C 1.98 Å", "log10_prefactor": 13.4}, {"step": "H2(g) → H2*", "times": "145/14", "rev-vdW-DF2": [-0.78, 0.0, 5.8, 5.7, 5.7], "r²SCAN+rVV10": [-0.94, 0.0, 5.8, 5.7, 5.7], "optB88-vdW": [-0.69, 0.0, 5.8, 5.7, 5.7], "RPBE": [-0.56, 0.0, 5.8, 5.7, 5.7]}, {"step": "Al(CH3)* → Al* + CH3*", "times": "3", "rev-vdW-DF2": [0.32, 0.88, 2.7, 4.2, 5.3], "r²SCAN+rVV10": [0.33, 0.97, 1.7, 3.4, 4.7], "optB88-vdW": [0.43, 0.94, 2.0, 3.7, 4.9], "RPBE": [0.76, 1.21, -0.9, 1.3, 2.9], "bonds_at_the_saddle": "Al–C 2.45 Å", "log10_prefactor": 12.0}, {"step": "H2* → 2 H*, with no saddle by assumption", "times": "145/14", "note": "Many starts of H2* fell apart as they relaxed on the learned potential PET-MAD, so the simulation lets it split and rejoin with no saddle, beside any path that has one. DFT didn't test that.", "reaction_energy_eV": {"rev-vdW-DF2": -0.52, "r²SCAN+rVV10": -0.66, "optB88-vdW": -0.5, "RPBE": -0.49}}, {"step": "C2* + H* → CHC*", "times": "1.607", "rev-vdW-DF2": [-0.3, 0.9, 4.0, 5.7, 6.9], "r²SCAN+rVV10": [-0.21, 0.99, 3.1, 4.9, 6.2], "optB88-vdW": [-0.31, 0.93, 3.7, 5.5, 6.7], "RPBE": [-0.38, 0.82, 4.9, 6.4, 7.5], "bonds_at_the_saddle": "C–H 1.50 Å", "log10_prefactor": 13.6}, {"step": "CHC* + H* → C2H2*", "times": "1.607", "rev-vdW-DF2": [-0.31, 0.96, 3.9, 5.7, 6.9], "r²SCAN+rVV10": [-0.24, 1.09, 2.5, 4.5, 6.0], "optB88-vdW": [-0.33, 0.98, 3.7, 5.5, 6.8], "RPBE": [-0.37, 0.88, 4.7, 6.3, 7.5], "bonds_at_the_saddle": "C–H 1.53 Å", "log10_prefactor": 14.1}, {"step": "C2H2* → 2 CH*", "times": "1.607", "rev-vdW-DF2": [-0.08, 1.3, -0.2, 2.2, 3.8], "r²SCAN+rVV10": [-0.22, 1.3, -0.1, 2.2, 3.9], "optB88-vdW": [-0.03, 1.3, -0.2, 2.2, 3.8], "RPBE": [-0.1, 1.32, -0.3, 2.0, 3.7], "bonds_at_the_saddle": "C–C 2.08 Å", "log10_prefactor": 13.6}, {"step": "C* + H* → CH*", "times": "17/14", "rev-vdW-DF2": [0.02, 0.97, 2.9, 4.8, 6.0], "r²SCAN+rVV10": [0.11, 1.08, 1.9, 3.9, 5.3], "optB88-vdW": [-0.02, 0.98, 2.9, 4.7, 6.0], "RPBE": [-0.03, 0.98, 2.9, 4.7, 6.0], "bonds_at_the_saddle": "C–H 1.61 Å", "log10_prefactor": 13.3}, {"step": "CH* + H* → CH2*", "times": "31/7", "rev-vdW-DF2": [0.67, 0.87, 3.7, 5.4, 6.5], "r²SCAN+rVV10": [0.82, 0.99, 2.4, 4.3, 5.6], "optB88-vdW": [0.6, 0.87, 3.8, 5.4, 6.6], "RPBE": [0.61, 0.85, 3.9, 5.6, 6.7], "bonds_at_the_saddle": "C–H 1.40 Å", "log10_prefactor": 13.1}, {"step": "CH2* + H* → CH3*", "times": "31/7", "rev-vdW-DF2": [0.27, 0.57, 6.8, 8.0, 8.7], "r²SCAN+rVV10": [0.37, 0.68, 5.6, 7.0, 7.9], "optB88-vdW": [0.24, 0.57, 6.8, 8.0, 8.7], "RPBE": [0.24, 0.55, 7.0, 8.1, 8.9], "bonds_at_the_saddle": "C–H 1.59 Å", "log10_prefactor": 13.0}, {"step": "CH3* + H* → CH4*", "times": "52/7", "rev-vdW-DF2": [0.2, 0.79, 5.4, 7.0, 8.2], "r²SCAN+rVV10": [0.37, 0.97, 3.5, 5.5, 6.8], "optB88-vdW": [0.04, 0.73, 6.1, 7.6, 8.7], "RPBE": [-0.13, 0.62, 7.3, 8.6, 9.5], "bonds_at_the_saddle": "C–H 1.55 Å", "log10_prefactor": 14.0}, {"step": "CH4* → CH4(g)", "times": "52/7", "rev-vdW-DF2": [0.2, 0.2, 11.3, 11.5, 11.6], "r²SCAN+rVV10": [0.25, 0.25, 10.7, 11.0, 11.2], "optB88-vdW": [0.22, 0.22, 11.0, 11.3, 11.4], "RPBE": [-0.13, 0.0, 13.0, 13.1, 13.1], "log10_prefactor": 13.2}]}]}, "competing_reactions": {"fastest_steps_of_each_reactant_and_ligand": {"Ru(acac)2(CO)2*": [{"step": "Ru(acac)2(CO)2* → Ru(CH3C(O)CHC(CH2)O)(acac)(CO)2* + H*", "values": "as above"}, {"step": "Ru(acac)2(CO)2* → Ru(acac)2(CO)* + CO*", "rev-vdW-DF2": [-1.42, 0.45, 8.2, 9.2, 9.9], "r²SCAN+rVV10": [-1.41, 0.51, 7.6, 8.7, 9.5], "optB88-vdW": [-1.36, 0.38, 9.0, 9.9, 10.5], "RPBE": [-1.05, 0.1, 11.9, 12.3, 12.5], "bonds_at_the_saddle": "Ru–C 2.77 Å", "log10_prefactor": 13.2}, {"step": "Ru(acac)2(CO)2* → Ru(acac)(CO)2* + acac*", "note": "Its top is the highest of several saddles.", "rev-vdW-DF2": [-1.62, 0.67, 6.0, 7.3, 8.2], "r²SCAN+rVV10": [-1.44, 0.8, 4.6, 6.2, 7.2], "optB88-vdW": [-1.52, 0.73, 5.3, 6.7, 7.7], "RPBE": [-1.4, 0.59, 6.9, 8.0, 8.8], "bonds_at_the_saddle": "Ru–O 2.59 Å", "log10_prefactor": 13.2}, {"step": "Ru(acac)2(CO)2* → Ru(acac)2(CO)2(g)", "rev-vdW-DF2": [3.11, 3.11, -11.7, -5.8, -1.6], "r²SCAN+rVV10": [3.69, 3.69, -17.9, -10.9, -6.0], "optB88-vdW": [3.01, 3.01, -10.6, -4.9, -0.9], "RPBE": [-0.2, 0.0, 13.0, 13.1, 13.1], "log10_prefactor": 21.6}], "Al(CH3)2Cl*": [{"step": "Al(CH3)2Cl* → Al(CH3)2* + Cl*", "values": "as above"}, {"step": "Al(CH3)2Cl* → Al(CH3)Cl* + CH3*", "rev-vdW-DF2": [-0.22, 0.09, 11.9, 12.0, 12.1], "r²SCAN+rVV10": [-0.26, 0.11, 11.6, 11.8, 11.9], "optB88-vdW": [-0.12, 0.11, 11.6, 11.8, 11.9], "RPBE": [-0.16, 0.12, 11.5, 11.7, 11.8], "bonds_at_the_saddle": "Al–C 2.32 Å", "log10_prefactor": 12.8}, {"step": "Al(CH3)2Cl* → Al(CH3)2Cl(g)", "rev-vdW-DF2": [1.94, 1.94, -2.1, 1.4, 3.7], "r²SCAN+rVV10": [2.24, 2.24, -5.3, -1.3, 1.5], "optB88-vdW": [1.89, 1.89, -1.6, 1.8, 4.1], "RPBE": [0.85, 0.85, 9.5, 10.9, 11.9], "log10_prefactor": 18.4}], "H2*": [{"step": "H2* → 2 H*", "rev-vdW-DF2": [-0.52, 0.02, 13.0, 13.1, 13.1], "r²SCAN+rVV10": [-0.66, 0.01, 13.0, 13.1, 13.1], "optB88-vdW": [-0.5, 0.03, 13.0, 13.1, 13.1], "RPBE": [-0.49, 0.02, 13.0, 13.1, 13.1], "bonds_at_the_saddle": "H–H 1.18 Å", "log10_prefactor": 13.2}, {"step": "H2* → H2(g)", "values": "as above"}], "acac*": [{"step": "acac* → CH3C(O)CHC(CH2)O* + H*", "rev-vdW-DF2": [-0.18, 0.48, 8.9, 9.6, 10.1], "r²SCAN+rVV10": [-0.32, 0.3, 10.8, 11.2, 11.4], "optB88-vdW": [-0.11, 0.57, 7.9, 8.8, 9.4], "RPBE": [-0.02, 0.64, 7.1, 8.1, 8.8], "bonds_at_the_saddle": "C–H 1.52 Å", "log10_prefactor": 13.8}, {"step": "acac* → CH3CCHC(CH3)O* + O*", "rev-vdW-DF2": [-0.51, 0.51, 8.3, 9.1, 9.8], "r²SCAN+rVV10": [-0.71, 0.58, 7.5, 8.5, 9.2], "optB88-vdW": [-0.53, 0.45, 8.9, 9.6, 10.2], "RPBE": [-0.45, 0.55, 7.8, 8.8, 9.5], "bonds_at_the_saddle": "C–O 1.94 Å", "log10_prefactor": 13.6}, {"step": "acac* → CH3C(CH)O* + CH3CO*", "rev-vdW-DF2": [-0.35, 0.74, 6.1, 7.4, 8.3], "r²SCAN+rVV10": [-0.51, 0.77, 5.7, 7.1, 8.1], "optB88-vdW": [-0.3, 0.77, 5.8, 7.1, 8.1], "RPBE": [-0.47, 0.64, 7.1, 8.3, 9.1], "bonds_at_the_saddle": "C–C 1.81 Å", "log10_prefactor": 13.9}], "CO*": [{"step": "CO* → C* + O*", "rev-vdW-DF2": [-0.01, 1.72, -5.9, -2.8, -0.6], "r²SCAN+rVV10": [-0.24, 1.76, -6.2, -3.1, -0.8], "optB88-vdW": [0.01, 1.74, -6.1, -3.0, -0.8], "RPBE": [0.45, 2.13, -10.2, -6.3, -3.6], "bonds_at_the_saddle": "C–O 1.71 Å", "log10_prefactor": 12.4}, {"step": "CO* → CO(g)", "values": "as above"}], "CH3*": [{"step": "CH3* → CH2* + H*", "values": "as above"}, {"step": "CH3* → CH3(g)", "rev-vdW-DF2": [2.2, 2.2, -6.2, -2.2, 0.5], "r²SCAN+rVV10": [2.17, 2.17, -5.8, -1.9, 0.8], "optB88-vdW": [2.08, 2.08, -4.8, -1.1, 1.5], "RPBE": [1.58, 1.58, 0.4, 3.2, 5.2], "log10_prefactor": 17.1}]}, "the_precursor_alone": {"about": "One dose and purge of the precursor on the clean face at 400 °C, in rev-vdW-DF2's simulation.", "gases_given_off_less_taken_up_per_nm2": {"H2(g)": 15, "CO(g)": 13, "Ru(acac)2(CO)2(g)": -2.2, "CO2(g)": 0.11}, "left_on_each_nm2": {"CCCC*": 2.9, "C*": 1.2, "Al*": 0.15, "CCC*": 0.11}, "one_of_its_routes": "Ru(acac)2(CO)2(g) → Ru(s) + 3/2 CCCC* + 6 CO(g) + 7 H2(g)", "steps": [{"step": "Ru(acac)2(CO)2(g) → Ru(acac)2(CO)2*", "values": "as above"}, {"step": "Ru(acac)2(CO)2* → Ru(CH3C(O)CHC(CH2)O)(acac)(CO)2* + H*", "values": "as above"}, {"step": "Ru(CH3C(O)CHC(CH2)O)(acac)(CO)2* → Ru(acac)(CO)2* + CH3C(O)CHC(CH2)O*", "values": "as above"}, {"step": "Ru(acac)(CO)2* → Ru(acac)(CO)* + CO*", "values": "as above"}, {"step": "Ru(acac)(CO)* → Ru(acac)* + CO*", "values": "as above"}, {"step": "Ru(acac)* → Ru(CH3C(O)CHC(CH2)O)* + H*", "values": "as above"}, {"step": "Ru(CH3C(O)CHC(CH2)O)* → Ru* + CH3C(O)CHC(CH2)O*", "values": "as above"}, {"step": "CH3C(O)CHC(CH2)O* → CH2C(O)CHC(CH2)O* + H*", "times": "2", "values": "as above"}, {"step": "CH2C(O)CHC(CH2)O* → CH2C(O)CHC(CH)O* + H*", "times": "2", "values": "as above"}, {"step": "CH2C(O)CHC(CH)O* → CH2CCHC(CH)O* + O*", "times": "2", "values": "as above"}, {"step": "CH2CCHC(CH)O* → CH2CCHCO* + CH*", "times": "2", "values": "as above"}, {"step": "CH2CCHCO* → CHCCHCO* + H*", "times": "2", "values": "as above"}, {"step": "CHCCHCO* → CHCCH* + CO*", "times": "2", "values": "as above"}, {"step": "CHCCH* → CHCC* + H*", "times": "2", "values": "as above"}, {"step": "CHCC* → CCC* + H*", "times": "2", "values": "as above"}, {"step": "CCC* → C2* + C*", "times": "1/2", "values": "as above"}, {"step": "C2* → 2 C*", "times": "1/2", "rev-vdW-DF2": [-0.73, 1.11, 1.5, 3.5, 4.9], "r²SCAN+rVV10": [-0.88, 1.13, 1.3, 3.4, 4.8], "optB88-vdW": [-0.63, 1.2, 0.5, 2.7, 4.2], "RPBE": [-0.8, 1.32, -0.7, 1.7, 3.4], "bonds_at_the_saddle": "C–C 1.94 Å", "log10_prefactor": 13.3}, {"step": "CH* → C* + H*", "times": "2", "values": "as above"}, {"step": "CCC* + C* → CCCC*", "times": "3/2", "values": "as above"}, {"step": "C* + O* → CO*", "times": "2", "values": "as above"}, {"step": "CO* → CO(g)", "times": "6", "values": "as above"}, {"step": "2 H* → H2*, with no saddle by assumption", "times": "7", "values": "as above"}, {"step": "H2* → H2(g)", "times": "7", "values": "as above"}, {"step": "Ru* → Ru(s)", "values": "as above"}]}, "by_thermodynamics": {"about": "Each reactant's most favourable overall reaction by itself or with the film, whatever its rate, among the calculated solids and this network's gases, by rev-vdW-DF2's free energy at 300 °C.", "Ru(acac)2(CO)2": {"reaction": "4 RuAl(s) + Ru(acac)2(CO)2(g) → 2 Al2O3(s) + 5 Ru(s) + 17/2 C(s) + 7/2 CH4(g)", "electronic energy, and free energy at 200, 300 and 400 °C with each gas at 1 bar, in eV": {"rev-vdW-DF2": [-18.55, -19.09, -19.15, -19.19], "r²SCAN+rVV10": [-19.54, -20.08, -20.14, -20.18], "optB88-vdW": [-19.44, -19.98, -20.04, -20.08], "RPBE": [-13.99, -14.53, -14.59, -14.63]}, "agreement": "The functionals agree on the sign at 300 °C, where they differ by up to 5.55 eV, or 30% of its mean size."}, "Al(CH3)2Cl": {"reaction": "4/3 RuAl(s) + Al(CH3)2Cl(g) → 2/3 Ru2Al3(s) + 1/3 AlCl3(s) + 1/2 C(s) + 3/2 CH4(g)", "electronic energy, and free energy at 200, 300 and 400 °C with each gas at 1 bar, in eV": {"rev-vdW-DF2": [-1.63, -1.45, -1.41, -1.38], "r²SCAN+rVV10": [-1.81, -1.62, -1.59, -1.55], "optB88-vdW": [-1.58, -1.39, -1.36, -1.32], "RPBE": [-1.16, -0.98, -0.95, -0.91]}, "agreement": "The functionals agree on the sign at 300 °C, where they differ by up to 0.64 eV, or 48% of its mean size."}, "H2": "none"}, "decomposition_in_the_gas": {"method": "Single points in Gaussian bases in our DFT code, on PBE0-D3(BJ) structures, for the single steps that a search with the learned potential OrbMol-v2 found likeliest. Saddles have transition-state theory's rates, and bonds that break without one a ceiling, from rejoining at every collision. The rates are for 10 Pa of the vapour in 100 Pa of N2, and are forward ones alone, so less is lost where the products rejoin. Surfaces, chains and routes of several steps aren't counted, and can be far faster. Against 5 measured rates of silanes' and aluminium alkyls' eliminations at high pressure, the rates were off by a mean factor of 18.1 in ωB97M-V, 19.8 in PBE0-D3(BJ) and 86.0 in r²SCAN-D4. As free-energy barriers, in ωB97M-V, 8 differences between them of over 0.2 eV (0.68 on average) were 29% off, and 100% had the right sign. So ωB97M-V missed our pass mark (tenfold, with differences under 50% off and 85% right in sign). No transition metal's rate was checked, nor the slowing at low pressure. These rates aren't in the simulation.", "Ru(acac)2(CO)2": {"fastest_at_400_°C": "Ru(acac)2(CO)2 → Ru(acac)2(CO) + CO", "log10 of a ceiling on the calculated channels' forward rate per second at 200, 300 and 400 °C": {"ωB97M-V": [0.8, 3.8, 5.8], "PBE0-D3(BJ)": [-1.2, 2.2, 4.5], "r²SCAN-D4": [-3.8, 0.0, 2.6], "ωB97M(2)": [-1.1, 2.2, 4.6], "CCSD(T)": [-0.4, 2.8, 5.1]}}, "Al(CH3)2Cl": {"fastest_at_400_°C": "Al(CH3)2Cl → Al(CH3)Cl + CH3", "doubts": ["Some of these results are doubtful; see the notes after them."], "log10 of a ceiling on the calculated channels' forward rate per second at 200, 300 and 400 °C": {"ωB97M-V": [-21.8, -14.8, -9.9], "PBE0-D3(BJ)": [-19.4, -12.7, -8.2], "r²SCAN-D4": [-18.0, -11.5, -7.2], "ωB97M(2)": [-21.3, -14.4, -9.6], "CCSD(T)": [-20.6, -13.8, -9.1]}, "notes_on_the_results": {"doubts": ["The splitting of Al2(CH3)4Cl2 isn't counted as decomposition. In ωB97M-V, 0.942% of the formula units in 10 Pa are single Al(CH3)2Cl at 100 °C, and 100% at 400 °C. The total lacks their reactions with each other, and the oligomers' own channels."]}}, "H2": {"fastest_at_400_°C": "H2 → 2 H", "log10 of a ceiling on the calculated channels' forward rate per second at 200, 300 and 400 °C": {"ωB97M-V": [-39.8, -31.6, -25.8], "PBE0-D3(BJ)": [-38.0, -30.1, -24.5], "r²SCAN-D4": [-39.4, -31.3, -25.6], "ωB97M(2)": [-39.8, -31.6, -25.8], "CCSD(T)": [-40.2, -31.9, -26.1]}}}}, "simulated_growth": {"about": "Simulated every 25 °C. Growth is the metal's atoms a nm² in the last cycle, and counts from 0.15. It's unlimited, as in chemical vapour deposition, if it's over 30 or if a dose of the precursor by itself still deposits over a quarter as much after 200 to 1,900 s of it, on the shared steps, which lack any traps or routes that this cycle's add. That deposit may then still be changing, by tenfold or more. What one reactant deposits otherwise is named at about that share, and etching is a net loss of the metal. Such rates assume an endless supply of gas. Self-limited growth needn't be saturated, since the cycle may clear the residues that stop a reactant by itself. A window is where growth is self-limited, the metal's share of the deposit is within 9 at.% of the film's, the precursor doesn't go on depositing with its residues, and no foreign solid is named. One is named only if it's favoured at the end of every dose (in unlimited growth, of the precursor's), among the elements and the incomplete set of compounds, nearly all binary, that were calculated. The face also has to hold over one atom a nm² of each of its foreign elements, even if only in whole ligands, so a solid may be favoured within a window too. Of several, the one that gains most for each of its atoms is named, though another may be more stable. Where the cycles swing, and no solid passes that test in all of them, one that passes it in over half of them is named. Wherever growth passed those tests as self-limited, up to five cycles were also run with the precursor's dose 100 times as long, and likewise with that of any co-reactant with Al or Zn. The precursor's part of a deposit is its metal, and that co-reactant's is all the rest. Unless that part was then under 4.5 atoms a nm², or under 7.5 times the usual growth, whole runs followed with the dose 10 and 100 times as long, and one that swings gives its mean. A rise from one length to the next is steep if each usual dose's length adds over 0.15 atoms a nm², and over a quarter of the usual growth. Growth doesn't count as self-limited where that part passes 45 atoms a nm² (80 for the precursor on a metal, with a co-reactant of Si or B, or with one of Al or Zn where the precursor alone deposits under 0.15) with or after a steep rise, even if it then levels off. Where the hundredfold dose gave under 45, but over 13.5 and over 22.5 times the usual growth, a dose 1,000 times as long was run too, which counts only if its own rise is steep. All those runs start from the clean face, which a longer dose can poison sooner, so a rise can be missed. The amounts are given up to 400 °C, and not for the further runs. All four functionals put every checked deposition from a halide, a carbonyl or RuO4 too far uphill, by about half of its enthalpy's mean size, so a lack of growth, or etching, may be false even where they agree.", "doubt": "The precursor's carbon has no sink in the model's main runs, so any that stays shuts the face, and limits the growth by assumption. A lack of deposition by the precursor alone, or a window's upper end, is therefore no sign that it's stable. In the other limit, if its carbon can also become graphite with no barrier, which may be too easy, the precursor alone first goes on depositing at 450 °C in rev-vdW-DF2. Only bare C atoms and chains become graphite, so any other fragments can jam the face, and delay that by over 100 K. At 300 to 325 °C in rev-vdW-DF2 the cycles don't settle, but swing, and their mean is given. Such swings need the model's uniform layer, and may not be real. Whether rev-vdW-DF2 has a window rests on which adsorbates are assumed to crowd each other.", "rev-vdW-DF2": {"outcomes": {"50 to 150 °C": "no growth of RuAl, with solid Al2O3 favoured", "175 °C": "no growth of RuAl, with solid C favoured", "200 to 225 °C": "no growth of RuAl", "250 °C": "no growth of RuAl, with solid Al4C3 favoured", "275 to 350 °C": "self-limited growth, off the film's composition, with solid C favoured", "375 to 650 °C": "self-limited growth, off the film's composition"}, "°C": [100, 150, 200, 250, 300, 350, 400], "Ru in a cycle": [0, 0.019, 0, 0.015, 1.1, 1.9, 2.2], "Al in a cycle": [0, 0.014, 0, 0.019, 2.2, 3.8, 4.5], "Ru from the precursor alone, with no sink for its carbon": [0, 0, 0.0056, 0, 0.0059, 0.012, 0], "Ru from the precursor alone, if its residues can form solids, and its carbon graphite, with no barrier": [0, 0, 0.018, 0, 0, 0, 0], "still_changing_in_the_last_cycle": "75, 150 and 250 °C", "where_the_layer_swings_from_cycle_to_cycle_so_that_the_last_ones'_mean_is_given": "300 to 325 °C", "C left in broken ligands by its first dose": [10, 8.5, 7.5, 7.8, 12, 10, 13], "at_250_°C_where_the_cycles_give_no_growth": {"left_on_each_nm2": {"Al*": 13, "AlCl*": 8.8, "CCCC*": 2.4, "CCCHCC*": 1.1}, "most_limiting_step": "C2* + C* → CCC*, in the dose and purge of Ru(acac)2(CO)2. Its barrier on the bare face is 1.30 eV. Made ten times faster both ways, it raises the growth a few cycles later from 0.015 to 0.059, the most of 34 tried that pile up no residue. Over the last 20 of 200 more cycles the mean growth is 0.22 with that haste, and 0.017 without."}}, "r²SCAN+rVV10": {"outcomes": {"50 to 175 °C": "no growth of RuAl, with solid Al2O3 favoured", "200 to 275 °C": "no growth of RuAl", "300 to 475 °C": "self-limited growth, off the film's composition", "500 °C": "self-limited growth, off the film's composition, with solid Al4C3 favoured", "525 to 550 °C": "self-limited growth, off the film's composition", "575 to 600 °C": "self-limited growth, off the film's composition, with solid Al4C3 favoured; a dose converts or removes nearly all of the main solid within reach, so the amounts may depend on that assumed depth", "625 to 650 °C": "self-limited growth, off the film's composition, with solid Al4C3 favoured"}, "°C": [100, 150, 200, 250, 300, 350, 400], "Ru in a cycle": [0, 0, 0, 0, 0.48, 1.7, 1.9], "Al in a cycle": [0, 0.021, 0, 0, 0.97, 3.3, 3.9], "Ru from the precursor alone, with no sink for its carbon": [0, 0, 0, 0, 0, 0, 0], "Ru from the precursor alone, if its residues can form solids, and its carbon graphite, with no barrier": [0, 0, 0, 0.018, 0, 0, 0], "still_changing_in_the_last_cycle": "200 °C", "C left in broken ligands by its first dose": [11, 9.8, 7.7, 7.1, 9.8, 12, 11], "at_275_°C_where_the_cycles_give_no_growth": {"left_on_each_nm2": {"Al*": 13, "AlCl*": 4.4, "CCCHCC*": 2.1, "AlHCl*": 1.8}}}, "optB88-vdW": {"outcomes": {"50 °C": "no growth of RuAl, with solid Al2O3 favoured", "75 °C": "no growth of RuAl, with solid C favoured", "100 to 150 °C": "no growth of RuAl, with solid Al2O3 favoured", "175 to 200 °C": "no growth of RuAl", "225 °C": "no growth of RuAl, with solid Al4C3 favoured", "250 °C": "no growth of RuAl, with solid C favoured", "275 to 375 °C": "self-limited growth, off the film's composition, with solid C favoured", "400 °C": "self-limited growth, off the film's composition, with solid Al4C3 favoured", "425 °C": "self-limited growth, off the film's composition, with solid C favoured", "450 to 475 °C": "self-limited growth, off the film's composition, with solid Al4C3 favoured", "500 to 525 °C": "self-limited growth, off the film's composition, with solid C favoured", "550 °C": "self-limited growth, off the film's composition, with solid Al4C3 favoured", "575 °C": "self-limited growth, off the film's composition, with solid C favoured", "600 to 650 °C": "self-limited growth, off the film's composition, with solid Al4C3 favoured"}, "°C": [100, 150, 200, 250, 300, 350, 400], "Ru in a cycle": [0.0052, 0.022, 0, 0.059, 1.3, 1.9, 2.2], "Al in a cycle": [0.0095, 0.01, 0, 0.12, 2.6, 3.9, 4.5], "Ru from the precursor alone, with no sink for its carbon": [0, 0, 0, 0, 0, 0, 0], "Ru from the precursor alone, if its residues can form solids, and its carbon graphite, with no barrier": [0, 0, 0.018, 0, 0, 0, 0], "still_changing_in_the_last_cycle": "100 to 150 and 225 to 250 °C", "C left in broken ligands by its first dose": [9.7, 8.3, 8.0, 9.1, 12, 10, 12], "at_250_°C_where_the_cycles_give_no_growth": {"left_on_each_nm2": {"AlCl*": 8.3, "Al*": 7.9, "CCCC*": 2.9, "CCCHCC*": 0.53}, "most_limiting_step": "CH3CHCH2* → CH3CHCH2(g), in the dose and purge of H2. Its barrier on the bare face is 1.27 eV. Made ten times faster both ways, it raises the growth a few cycles later from 0.057 to 0.11, the most of 46 tried that pile up no residue. Over the last 20 of 200 more cycles the mean growth is 0.23 with that haste, and 0.05 without."}}, "RPBE": {"outcomes": {"50 °C": "no growth of RuAl, with solid C favoured", "75 to 225 °C": "no growth of RuAl", "250 to 450 °C": "no growth of RuAl, with solid C favoured", "475 to 650 °C": "no growth of RuAl"}, "°C": [100, 150, 200, 250, 300, 350, 400], "Ru in a cycle": [0, 0, 0, 0, 0, 0, 0], "Al in a cycle": [0, 0.015, 0.015, 0, 0, 0, 0], "Ru from the precursor alone, with no sink for its carbon": [0, 0, 0, 0, 0, 0, 0], "Ru from the precursor alone, if its residues can form solids, and its carbon graphite, with no barrier": [0, 0, 0, 0, 0, 0, 0], "still_changing_in_the_last_cycle": "50 and 150 to 200 °C", "C left in broken ligands by its first dose": [0, 0, 0, 0, 0, 0, 0], "at_400_°C_where_the_cycles_give_no_growth": {"left_on_each_nm2": {"Al*": 12, "AlCl*": 7.1, "C*": 3.5}, "most_limiting_step": "The face is still slowly filling with C, of which the doses remove less than they bring."}}, "rev-vdW-DF2, if every adsorbate crowds every other": {"50 to 125 °C": "no growth of RuAl, with solid Al2O3 favoured", "150 to 175 °C": "no growth of RuAl, with solid C favoured", "200 to 250 °C": "no growth of RuAl", "275 to 300 °C": "no growth of RuAl, with solid C favoured", "325 to 350 °C": "self-limited growth, with solid C favoured", "375 °C": "self-limited growth", "400 °C": "self-limited growth, off the film's composition", "425 to 450 °C": "self-limited growth, off the film's composition, with solid C favoured", "475 to 625 °C": "self-limited growth, off the film's composition", "650 °C": "self-limited growth"}, "rev-vdW-DF2, if a metal atom can join or leave the film with one halogen, as at a kink": {"50 to 150 °C": "no growth of RuAl, with solid Al2O3 favoured", "175 °C": "no growth of RuAl, with solid C favoured", "200 to 225 °C": "no growth of RuAl", "250 °C": "no growth of RuAl, with solid Al4C3 favoured", "275 to 350 °C": "self-limited growth, off the film's composition, with solid C favoured", "375 to 650 °C": "self-limited growth, off the film's composition"}}, "one_simulated_cycle": {"about": "Cycle 34 of rev-vdW-DF2's simulation at 350 °C, on each nm². Only the largest amounts are given.", "doses": [{"dose": "Ru(acac)2(CO)2", "gases_given_off_less_taken_up": {"H2(g)": 13, "CO(g)": 11, "Ru(acac)2(CO)2(g)": -1.9, "CO2(g)": 0.036}, "left_after_its_purge": {"Al*": 8.5, "AlCl*": 4.0, "CCCC*": 3.3, "C*": 0.74, "AlH*": 0.17, "CCC*": 0.1}, "change_in_solids": {"RuAl2(s)": 1.9}}, {"dose": "Al(CH3)2Cl", "gases_given_off_less_taken_up": {"H2(g)": 9.6, "Al(CH3)2Cl(g)": -6.6, "Al(CH3)Cl2(g)": 1.3, "AlCl3(g)": 1.2, "CHCCCH(g)": 1.1, "AlCl(g)": 0.31, "C2H2(g)": 0.31}, "left_after_its_purge": {"Al*": 8.6, "AlCl*": 4.0, "Al(CH3)*": 3.9, "CCCC*": 2.5, "CCCHCC*": 1.4}, "change_in_solids": {}}, {"dose": "H2", "gases_given_off_less_taken_up": {"H2(g)": -23, "CH4(g)": 12, "C2H4(g)": 1.8, "CH3CHCH2(g)": 0.73}, "left_after_its_purge": {"Al*": 12, "AlCl*": 4.0, "C*": 3.3, "AlH*": 0.52}, "change_in_solids": {"RuAl2(s)": -0.039}}]}, "simulated_window_up_to_400_°C": {"rev-vdW-DF2": "none", "r²SCAN+rVV10": "none", "optB88-vdW": "none", "RPBE": "none", "agreement": "No functional has one.", "rev-vdW-DF2, if every adsorbate crowds every other": "375 °C", "rev-vdW-DF2, if a metal atom can join or leave the film with one halogen, as at a kink": "none", "self-limited growth, without the window's other conditions": {"rev-vdW-DF2": "275 to 400 °C", "r²SCAN+rVV10": "300 to 400 °C", "optB88-vdW": "275 to 400 °C", "RPBE": "none"}}}